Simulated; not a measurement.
{"formula": "Li2BeSiO4", "space_group": "Pc", "property": "orbital make-up of the electronic states", "method": {"name": "r²SCAN, with Löwdin's projections of the states", "program": "our DFT code", "known_error": "In our tests on 61 crystals, our DFT code and VASP agreed within 0.05 eV on a centre and 1 point on a share nine times in ten, but another choice of orbitals often changes a share by 10 to 60% of itself, and typically moves a centre by 0.1 eV, or by 0.3 for an early metal's d and 0.7 for a metal's p."}, "notes": ["Our DFT code projects the states on free atoms' orbitals, made orthogonal by Löwdin's method, and our own script averages over energy, so counts and shares are approximate.", "A shell's centre is the mean energy of the middle 80% of its filled states, over all its element's atoms, and its marks are the means around their 10% and 90% points. Its count includes its share of the bonds, so a formally empty shell has one too.", "What a shell has below the lowest energy that is counted, as in the 2s bands of N, O and F, is left out, so its count can be short.", "Energies are from the valence-band top, and states are counted down to −12 eV. A shell may have gaps between its marks, so its centre is a mean and needn't be a level. Weight in a distant band can pull a mark far out, and the centre too.", "The shares of the highest filled and the lowest empty state are means over any states that are degenerate with them. Those within 0.3 eV can differ, since a flatter band nearby can outweigh that state.", "The remaining notes are on the crystal's structure and ground state.", "The gap in r²SCAN is typically 20 to 30% too narrow, by our tests."], "caution": "Some of these results are doubtful; see the notes after them.", "structure": {"cell": {"a": 4.691, "b": 4.933, "c": 7.675, "beta": 127.68}, "sites": [["Li", "2a", 0, 0.1649, 0], ["Li", "2a", 0.2525, 0.3243, 0.7523], ["Be", "2a", 0.5118, 0.1792, 0.5012], ["Si", "2a", 0.7609, 0.3209, 0.2501], ["O", "2a", 0.1371, 0.3006, 0.2805], ["O", "2a", 0.4536, 0.1423, 0.0341], ["O", "2a", 0.6398, 0.361, 0.7197], ["O", "2a", 0.8272, 0.1995, 0.4697]], "relaxed_in": "r²SCAN", "starting_structure": "a calculated one from the Materials Project"}, "values": {"filled_shells": {"Si 3p": {"electrons_per_atom": 0.9, "centre_eV": -3.8, "lower_mark_eV": -4.8, "upper_mark_eV": -1.9}, "O 2p": {"electrons_per_atom": 5.2, "centre_eV": -2.14, "lower_mark_eV": -4.9, "upper_mark_eV": -0.4}}, "shares_within_0.3_eV_of_the_valence_band_top_percent": {"O 2p": 98, "the rest": 2}, "shares_within_0.3_eV_of_the_conduction_band_bottom_percent": {"O 2p": 4, "the rest": 96}, "shares_of_the_highest_filled_state_percent": {"O 2p": 98, "the rest": 1}, "shares_of_the_lowest_empty_state_percent": {"O 2p": 1, "the rest": 98}}, "ground_state": {"method": "r²SCAN", "program": "our DFT code", "energy_above_hull_meV_per_atom": 0, "magnetic_order": "none"}, "notes_on_the_results": {"notes": ["The rest of the states lies in shells that aren't named, such as most elements' outer s, or in no orbital, as between the atoms. At the conduction-band bottom it is so large that the named shells are a poor description. Most metals' empty p shells aren't projected on, so their neighbours' counts and shares take in part of that weight."]}, "run_times": {"this_property": ["Our DFT code, r²SCAN single point with density of states (16 atoms, 120 k-points, 1,188-point k-mesh for the density of states): 22 s on 16 vCPUs (AMD EPYC)."]}}